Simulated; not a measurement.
{"subject": "Diffusion of one Rh adatom at a close-packed step of Ag(100)", "series": ["Adatoms at a close-packed step of Ag(100), in which the adatom changes", "Rh adatoms at a close-packed step of metals' fcc (100) faces, in which the substrate's metal changes"], "substrate": "The cell has Ag₈₀ and one adatom, in 11.53 × 13.21 Å at 84°, and is 24.0 Å high. It was cut from the fcc crystal (a = 4.077 Å in r²SCAN+rVV10), with close-packed rows along x, and its lowest 40 atoms are held. The slab is the vicinal (9 1 1) face, whose straight steps have no kinks and lie only four or five rows apart. The clean slab was relaxed in each semilocal method, also from one random shake, which found nothing lower by over 0.02 eV. No other reconstruction was tried, whatever the real face does.", "method": {"r²SCAN+rVV10": "Plane-wave PAW in the DFT code, with a cutoff of 450 eV (the middle of a smooth one), 3 × 3 k-points centred on Γ, Gaussian smearing of 0.15 eV extrapolated to zero, and a dipole correction. Spin is collinear, with a free moment. Each site and saddle is converged to 0.03 eV/Å on DFT's own forces, and each saddle's DFT curvature along its path is negative or nearly zero, unless a doubt says otherwise. Forces had an SCF tolerance of 1e-6 eV an atom, which is looser than the default. Each energy had the default, and the program's search for lower electronic states.", "PBEsol": "Converged in the same way at its own lattice constant (-0.6%), with a cutoff of 420 eV. Its points began at r²SCAN+rVV10's, and it had no search of its own for other sites or paths.", "RPBE": "Converged in the same way at its own lattice constant (+3.3%), with a cutoff of 420 eV. Its points began at r²SCAN+rVV10's, and it had no search of its own for other sites or paths.", "search": "The learned potential PET-MAD-S v1.6.0 and then PET-OMat-S v1.0.0, corrected to this case's 28 r²SCAN+rVV10 points, proposed the structures. From 19 unlike places it found 4 sites and traced 6 paths between sites, and 1 exchange with one surface atom, of which DFT followed the lowest if it came within about 0.6 eV of the hops. Every energy here is DFT's, but which sites a saddle joins, and the stability of each point in other directions, rest on that corrected potential.", "left_out": "The energies have no zero-point or thermal part, and no spin–orbit coupling. The cell is neutral, and the surface has no defects but those named."}, "known_errors": ["Against 5 measured barriers along steps, r²SCAN+rVV10's median error is 35% (0.27 eV), and against 10 measured Ehrlich–Schwoebel barriers it is 0.15 eV (120% of their mean size), with 0.68 eV the worst. PBEsol's are 39% and 136%, and RPBE's 30% and 98%. Always guessing the median measured value would err by 18% and 0.05 eV (44%), so both miss our marks. It was noticed afterwards that one measured descent probably counts from a trap at the step's brink. Counted so, r²SCAN+rVV10's median error falls to 0.10 eV (85%), which still misses. Real steps have kinks, at which descent can be easier. On flat faces, mostly of metals, r²SCAN+rVV10's barriers have a median error of 26% against 87 measurements, which misses our mark of 20%.", "Against 26 measured adsorption energies of metal atoms, nearly all on metals, r²SCAN+rVV10's median error is 26% (0.53 eV; always guessing the measured median gives 15%), and it binds too strongly in 21. That misses our mark of 10%.", "A harder search from other starts, begun on another potential, was made for 7 random cases of this sort (1 slower one had not ended, and may do worse). It changed none of 27 barriers by over 0.03 eV, and 1 more had a value in only one of the searches. Rearranged structures are only met by chance, and it met one over 0.1 eV below the usual search's lowest in none of those cases.", "In 4 random cases at steps, one more layer with a finer k-mesh and more vacuum changed barriers by a mean of 0.02 eV (4% of their mean size) and at most 0.05 eV, and adsorption energies by a mean of 0.01 eV (1% or less of their mean size) and at most 0.01 eV. It changed one case's Ehrlich–Schwoebel barriers by more, from +0.09 to -0.06 eV by a hop, and from -0.07 to -0.16 by exchange. Wider terraces weren't tried. "], "meanings": "An adsorption energy is from the clean slab and the free atom, and is negative where the atom binds. The terrace's hop runs along the step, between the first and second rows behind the edge's own. A barrier for descending counts from the lowest site at the brink, or from the terrace's if the brink has none. An Ehrlich–Schwoebel barrier is the descent's saddle less that of the terrace's hop. In an exchange the adatom takes the place of an atom of the edge, and pushes it out to the step's foot. Exchange on the terrace and along the foot isn't covered, though on some (100) faces it is the terrace's easier move.", "doubts": ["Some of these results are doubtful; see the notes after them."], "energies_eV": {"barrier for hopping on the terrace": {"r²SCAN+rVV10": 0.899, "PBEsol": 1.09, "RPBE": 0.9}, "barrier for hopping along the step's foot": {"r²SCAN+rVV10": 0.516, "PBEsol": 0.609, "RPBE": 0.505}, "barrier for descending by a hop": {"r²SCAN+rVV10": 1.199, "PBEsol": 1.52, "RPBE": 1.082}, "Ehrlich–Schwoebel barrier, by a hop": {"r²SCAN+rVV10": 0.302, "PBEsol": 0.436, "RPBE": 0.185}, "barrier for descending by exchange": {"r²SCAN+rVV10": 0.346, "PBEsol": 0.389, "RPBE": 0.276}, "Ehrlich–Schwoebel barrier, by exchange": {"r²SCAN+rVV10": -0.551, "PBEsol": -0.695, "RPBE": -0.621}, "energy at the step's foot, from the terrace": {"r²SCAN+rVV10": -0.478, "PBEsol": -0.471, "RPBE": -0.318}, "adsorption energy at the step's foot": {"r²SCAN+rVV10": -3.743, "PBEsol": -4.547, "RPBE": -3.079}, "adsorption energy in the rearranged structure": {"r²SCAN+rVV10": -4.231}}, "agreement_between_methods": ["The barrier for hopping along the step's foot spans 0.104 eV among these 3 methods, or 19% of their mean size.", "The adsorption energy at the step's foot spans 1.468 eV among these 3 methods, or 39% of their mean size.", "Of descent by a hop and descent by exchange, descent by exchange is lower in r²SCAN+rVV10, PBEsol and RPBE.", "They agree on the sign of each energy that more than one of them gives."], "rates_per_second": {"about": "At 25, 100, 250 and 400 °C, for crossing one copy of that saddle from the site that its barrier counts from, by transition-state theory with no tunnelling or recrossing. Every method takes r²SCAN+rVV10's prefactors, which treat the adatom alone, on a held slab, as a quantum harmonic oscillator. The prefactors haven't been checked against measurements, and an error of 0.1 eV in a barrier changes a rate 49-fold at 25 °C and 5.6-fold at 400 °C.", "hopping on the terrace": {"prefactor": "3.9e12, 3.9e12, 3.8e12, 3.8e12 (from vibrations of 3.6, 3.7 and 3.9 THz at the site, and 3.3 and 4.1 THz across the saddle)", "r²SCAN+rVV10": "2.5e-3, 2.8e0, 8.4e3, 7.1e5", "PBEsol": "1.5e-6, 7.3e-3, 1.2e2, 2.7e4", "RPBE": "2.4e-3, 2.7e0, 8.2e3, 7.0e5", "fastest_over_slowest": "1.7e3, 3.8e2, 69, 27"}, "hopping along the step's foot": {"prefactor": "4.1e12, 4.1e12, 4.1e12, 4.1e12 (from vibrations of 3.5, 3.8 and 4.2 THz at the site, and 3.2 and 4.3 THz across the saddle)", "r²SCAN+rVV10": "7.9e3, 4.4e5, 4.4e7, 5.6e8", "PBEsol": "2.1e2, 2.5e4, 5.6e6, 1.1e8", "RPBE": "1.2e4, 6.2e5, 5.6e7, 6.8e8", "fastest_over_slowest": "57, 25, 10, 6"}, "descending by a hop": {"prefactor": "4.0e12, 4.0e12, 4.0e12, 4.0e12 (from vibrations of 3.7, 3.7 and 4.0 THz at the site, and 3.2 and 4.3 THz across the saddle)", "r²SCAN+rVV10": "2.2e-8, 2.6e-4, 1.1e1, 4.2e3", "PBEsol": "8.2e-14, 1.2e-8, 9.1e-3, 1.7e1", "RPBE": "2.1e-6, 9.8e-3, 1.5e2, 3.2e4", "fastest_over_slowest": "2.5e7, 8.2e5, 1.7e4, 1.9e3"}, "descending by exchange": {"prefactor": "3.9e12, 3.9e12, 3.8e12, 3.8e12 (assumed to be that for hopping on the terrace, so these rates may be tenfold off or more)", "r²SCAN+rVV10": "5.5e6, 8.2e7, 1.8e9, 9.9e9", "PBEsol": "1.0e6, 2.2e7, 6.9e8, 4.7e9", "RPBE": "8.4e7, 7.2e8, 8.4e9, 3.3e10", "fastest_over_slowest": "81, 34, 12, 7"}}, "sites_and_saddles_in_r²SCAN+rVV10": {"terrace site": {"nearest_neighbours_A": "4 Ag at 2.62", "distance_beyond_the_edge's_row_A": -4.27, "height_over_the_edge's_row_A": 1.61, "most_displaced_atom_of_the_slab": "Ag, by 0.10 Å", "adatom's_Bader_charge_e": -0.16, "adatom's_Hirshfeld_moment_muB": 0.75, "cell's_moment_muB": 0.72, "change_in_the_work_function_eV": -0.01, "atoms_around_the_adatom_A": "Rh 0.00 0.00 0.00; Ag -1.50 -1.24 -1.75; Ag 1.51 -1.24 -1.75; Ag -1.51 1.71 -1.30; Ag 1.51 1.71 -1.30; Ag 0.00 0.55 -3.46"}, "saddle on the terrace": {"energy_over_the_terrace_site_eV": 0.899, "nearest_neighbours_A": "2 Ag at 2.56", "distance_beyond_the_edge's_row_A": -4.24, "height_over_the_edge's_row_A": 1.96, "most_displaced_atom_of_the_slab": "Ag, by 0.22 Å", "adatom's_Bader_charge_e": -0.05, "adatom's_Hirshfeld_moment_muB": 1.41, "cell's_moment_muB": 1.33, "change_in_the_work_function_eV": -0.07, "adatom's_rough_share_of_the_motion_along_the_path": 0.91, "atoms_around_the_adatom_A": "Rh 0.00 0.00 0.00; Ag 0.00 -1.29 -2.21; Ag 0.00 1.86 -1.75; Ag 2.83 1.64 -1.59; Ag -2.83 1.65 -1.59; Ag -2.83 -1.15 -2.03; Ag 2.84 -1.16 -2.03; Ag -1.44 0.59 -3.86; Ag 1.44 0.58 -3.86"}, "site at the brink": {"energy_over_the_terrace_site_eV": 0.002, "nearest_neighbours_A": "1 Ag at 2.62, 3 Ag at 2.63", "distance_beyond_the_edge's_row_A": -1.37, "height_over_the_edge's_row_A": 1.58, "most_displaced_atom_of_the_slab": "Ag, by 0.11 Å", "adatom's_Bader_charge_e": -0.16, "adatom's_Hirshfeld_moment_muB": 0.81, "cell's_moment_muB": 0.72, "change_in_the_work_function_eV": 0.02, "atoms_around_the_adatom_A": "Rh 0.00 0.00 0.00; Ag -1.50 -1.28 -1.73; Ag 1.51 -1.28 -1.72; Ag 1.51 1.69 -1.34; Ag -1.50 1.69 -1.34; Ag 0.00 0.53 -3.43"}, "saddle of the descent by a hop": {"energy_over_the_terrace_site_eV": 1.201, "nearest_neighbours_A": "1 Ag at 2.56, 1 Ag at 2.57", "distance_beyond_the_edge's_row_A": 0.65, "height_over_the_edge's_row_A": 1.91, "most_displaced_atom_of_the_slab": "Ag, by 0.11 Å", "adatom's_Bader_charge_e": -0.04, "adatom's_Hirshfeld_moment_muB": 1.35, "cell's_moment_muB": 1.3, "change_in_the_work_function_eV": -0.09, "adatom's_rough_share_of_the_motion_along_the_path": 0.94, "atoms_around_the_adatom_A": "Rh 0.00 0.00 0.00; Ag -1.54 -0.36 -2.02; Ag 1.55 -0.36 -2.02; Ag 0.00 1.49 -3.55; Ag -1.44 -3.17 -2.36; Ag 1.45 -3.17 -2.36"}, "saddle of the descent by exchange": {"energy_over_the_terrace_site_eV": 0.348, "nearest_neighbours_A": "1 Ag at 2.56, 1 Ag at 2.58, 1 Ag at 2.62, 1 Ag at 2.75, 1 Ag at 2.83", "distance_beyond_the_edge's_row_A": -1.05, "height_over_the_edge's_row_A": 0.99, "most_displaced_atom_of_the_slab": "Ag, by 1.17 Å, with its neighbours 1 Rh at 2.58, 1 Ag at 2.65, 1 Ag at 2.73, 1 Ag at 2.86 Å", "adatom's_Bader_charge_e": -0.15, "adatom's_Hirshfeld_moment_muB": 0.9, "cell's_moment_muB": 0.93, "change_in_the_work_function_eV": 0.05, "adatom's_rough_share_of_the_motion_along_the_path": 0.51, "atoms_around_the_adatom_A": "Rh 0.00 0.00 0.00; Ag -1.12 -1.95 -1.23; Ag -1.12 2.29 -0.43; Ag 2.11 1.33 -0.79; Ag 1.91 -1.62 -1.15; Ag 0.44 0.14 -2.79; Ag -2.33 0.13 -2.88; Ag 0.53 2.99 -2.49; Ag -3.76 1.26 -0.80"}, "site at the step's foot": {"energy_over_the_terrace_site_eV": -0.478, "nearest_neighbours_A": "2 Ag at 2.63, 1 Ag at 2.68, 1 Ag at 2.69, 1 Ag at 2.76", "distance_beyond_the_edge's_row_A": 2.85, "height_over_the_edge's_row_A": -0.31, "most_displaced_atom_of_the_slab": "Ag, by 0.13 Å", "adatom's_Bader_charge_e": -0.2, "adatom's_Hirshfeld_moment_muB": 0.24, "cell's_moment_muB": 0.21, "change_in_the_work_function_eV": 0.05, "atoms_around_the_adatom_A": "Rh 0.00 0.00 0.00; Ag 1.52 -1.05 -1.86; Ag -1.52 -1.05 -1.86; Ag -1.48 1.81 -1.33; Ag 1.47 1.81 -1.33; Ag 0.00 -2.75 -0.14; Ag 0.00 0.67 -3.58; Ag 2.88 -2.83 -0.13; Ag -2.88 -2.83 -0.13"}, "saddle along the step's foot": {"energy_over_the_terrace_site_eV": 0.038, "nearest_neighbours_A": "1 Ag at 2.56, 1 Ag at 2.75, 1 Ag at 2.77, 1 Ag at 2.78", "distance_beyond_the_edge's_row_A": 2.49, "height_over_the_edge's_row_A": 0.15, "most_displaced_atom_of_the_slab": "Ag, by 0.32 Å", "adatom's_Bader_charge_e": -0.11, "adatom's_Hirshfeld_moment_muB": 1.15, "cell's_moment_muB": 1.03, "change_in_the_work_function_eV": 0.01, "adatom's_rough_share_of_the_motion_along_the_path": 0.75, "atoms_around_the_adatom_A": "Rh 0.00 0.00 0.00; Ag 0.00 -0.68 -2.47; Ag 0.00 2.15 -1.71; Ag 1.42 -2.33 -0.50; Ag -1.42 -2.33 -0.50; Ag 2.85 -0.55 -2.12; Ag -2.86 -0.55 -2.12; Ag 2.87 2.25 -1.75; Ag -2.87 2.24 -1.75"}, "rearranged structure": {"energy_over_the_terrace_site_eV": -0.966, "nearest_neighbours_A": "2 Ag at 2.71, 3 Ag at 2.76, 1 Ag at 2.78, 2 Ag at 2.81", "distance_beyond_the_edge's_row_A": 0.03, "height_over_the_edge's_row_A": -0.2, "most_displaced_atom_of_the_slab": "Ag, by 2.79 Å, with its neighbours 2 Ag at 2.73, 1 Rh at 2.76, 1 Ag at 2.85, 1 Ag at 2.86 Å", "adatom's_Bader_charge_e": -0.27, "adatom's_Hirshfeld_moment_muB": 0.0, "change_in_the_work_function_eV": 0.09, "atoms_around_the_adatom_A": "Rh 0.00 0.00 0.00; Ag 1.45 -1.11 -2.00; Ag -1.45 -1.12 -2.00; Ag -1.49 1.76 -1.52; Ag 1.49 1.76 -1.52; Ag 0.00 2.70 0.57; Ag 0.00 -2.78 -0.17; Ag 2.80 -0.03 0.22; Ag -2.80 -0.04 0.22; Ag 0.00 0.65 -3.74; Ag 2.88 -2.86 -0.19; Ag -2.88 -2.86 -0.19"}}, "clean_surface": {"work_function_eV": {"r²SCAN+rVV10": 4.22, "PBEsol": 4.33, "RPBE": 3.98}}, "free_atom": {"moment_muB": {"r²SCAN+rVV10": 3.0, "PBEsol": 3.0, "RPBE": 3.0}}, "notes_on_the_results": {"doubts": ["The search met a structure in which the atom has gone beneath the surface, or displaced or reacted with its atoms, and which is 0.49 eV lower in r²SCAN+rVV10. So any barriers are those of a metastable adatom. In r²SCAN+rVV10 that structure is the exchange's end."]}, "run_times": ["r²SCAN+rVV10 relaxation of a bulk metal in the DFT code (1 atoms): 8 s on 8 vCPUs (AMD EPYC).", "r²SCAN+rVV10 relaxation of a clean slab (80 atoms): 482 s on 16 vCPUs (AMD EPYC).", "search for sites and paths on the learned potential PET-MAD-S v1.6.0 (81 atoms): 437 s on 8 vCPUs (AMD EPYC).", "r²SCAN+rVV10 single points that steer the search in the DFT code, 7 runs (81 atoms): 20 to 39 s each on one H100.", "search for sites and paths on the learned potential PET-OMat-S v1.0.0, corrected to the DFT points so far, 2 runs (81 atoms): 230 to 249 s each on 8 vCPUs (Intel Xeon).", "r²SCAN+rVV10 points that settle a minimum, and its search for lower states, in the DFT code, 4 runs (81 atoms): 45 to 53 s each on one H100.", "r²SCAN+rVV10 points that settle a saddle, and its search for lower states, in the DFT code, 4 runs (81 atoms): 72 to 106 s each on one H100.", "r²SCAN+rVV10 single point of a clean slab, with the search for lower states, in the DFT code (80 atoms): 451 s on 16 vCPUs (AMD EPYC).", "r²SCAN+rVV10 states of a free atom in the DFT code (1 atoms): 35 s on 8 vCPUs (AMD EPYC).", "r²SCAN+rVV10 single points for the adatom's vibrations in the DFT code, 6 runs (81 atoms): 57 to 86 s each on one H100.", "PBEsol relaxation of a bulk metal in the DFT code (1 atoms): 8 s on 8 vCPUs (AMD EPYC).", "PBEsol relaxation of a clean slab, 2 runs (80 atoms): 33 to 220 s each on 16 vCPUs (AMD EPYC).", "PBEsol single point of a clean slab, with the search for lower states, in the DFT code (80 atoms): 230 s on 16 vCPUs (AMD EPYC).", "PBEsol states of a free atom in the DFT code (1 atoms): 15 s on 8 vCPUs (AMD EPYC).", "PBEsol points that settle a minimum, and its search for lower states, in the DFT code, 3 runs (81 atoms): 34 to 52 s each on one H100.", "PBEsol points that settle a saddle, and its search for lower states, in the DFT code, 4 runs (81 atoms): 39 to 61 s each on one H100.", "RPBE relaxation of a bulk metal in the DFT code (1 atoms): 8 s on 8 vCPUs (AMD EPYC).", "RPBE relaxation of a clean slab, 2 runs (80 atoms): 33 to 305 s each on 16 vCPUs (AMD EPYC).", "RPBE single point of a clean slab, with the search for lower states, in the DFT code (80 atoms): 247 s on 16 vCPUs (AMD EPYC).", "RPBE states of a free atom in the DFT code (1 atoms): 13 s on 8 vCPUs (AMD EPYC).", "RPBE points that settle a minimum, and its search for lower states, in the DFT code, 3 runs (81 atoms): 41 to 51 s each on one H100.", "RPBE points that settle a saddle, and its search for lower states, in the DFT code, 4 runs (81 atoms): 45 to 58 s each on one H100."]}